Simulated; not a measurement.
{"formula": "C32H24N6O2", "space_group": "P-1", "property": "refractive index and optical absorption", "method": {"name": "r²SCAN+rVV10 by independent particles, moved to HSE06's gap, without excitons, local fields, phonons or spin–orbit coupling", "program": "dft", "known_error": "In our tests on three crystals of molecules or rare-gas atoms the refractive index was 6 to 9% too high, partly because their relaxed cells are denser than the measured ones."}, "notes": ["Local fields, which are strong in a molecule or a molecular ion, would lower the index most along its bonds, and can halve the birefringence, though they hardly changed a carbonate's.", "The onsets rest on HSE06's gap, which is too narrow in such crystals, and leave out excitons, which lower a real edge and so take back much of that error, or reverse it. In our two tests, that gap lay 0.3 and 0.4 eV above the measured edge of absorption.", "Coordinates of k are in the reciprocal axes of the conventional cell.", "The remaining notes are on the crystal's structure and ground state.", "In a crystal of molecules, the gap in r²SCAN+rVV10 was typically 35 to 45% narrower than by G₀W₀ in our tests."], "structure": {"cell": {"a": 6.171, "b": 9.912, "c": 10.047, "alpha": 91.91, "beta": 97.76, "gamma": 103.48}, "sites": [["C", "2i", 0.0053, 0.3818, 0.2446], ["C", "2i", 0.0325, 0.955, 0.2999], ["C", "2i", 0.0682, 0.2265, 0.0304], ["C", "2i", 0.1033, 0.1422, 0.9138], ["C", "2i", 0.1042, 0.7034, 0.9866], ["C", "2i", 0.1324, 0.6219, 0.8782], ["C", "2i", 0.1564, 0.993, 0.6923], ["C", "2i", 0.17, 0.3063, 0.2518], ["C", "2i", 0.2971, 0.092, 0.916], ["C", "2i", 0.3161, 0.3063, 0.3815], ["C", "2i", 0.3256, 0.0182, 0.8025], ["C", "2i", 0.3384, 0.7176, 0.4922], ["C", "2i", 0.3659, 0.3404, 0.6113], ["C", "2i", 0.4213, 0.5456, 0.011], ["C", "2i", 0.4213, 0.6863, 0.3762], ["C", "2i", 0.4735, 0.7237, 0.6154], ["H", "2i", 0.0143, 0.558, 0.6678], ["H", "2i", 0.1707, 0.9752, 0.383], ["H", "2i", 0.1687, 0.9334, 0.6025], ["H", "2i", 0.2081, 0.7148, 0.0835], ["H", "2i", 0.1687, 0.7324, 0.4869], ["H", "2i", 0.2956, 0.3654, 0.6999], ["H", "2i", 0.3145, 0.5043, 0.0859], ["H", "2i", 0.3217, 0.6829, 0.2783], ["H", "2i", 0.4222, 0.1127, 1.0054], ["H", "2i", 0.4178, 0.7475, 0.709], ["H", "2i", 0.4786, 0.9825, 0.8], ["H", "2i", 0.4833, 0.3488, 0.955], ["O", "2i", 0.2867, 0.5451, 0.8837], ["N", "2i", 0.0587, 0.8804, 0.1935], ["N", "2i", 0.2064, 0.2326, 0.1459], ["N", "2i", 0.237, 0.3384, 0.4933]], "relaxed_in": "r²SCAN+rVV10", "starting_structure": "a measured one from the Crystallography Open Database"}, "values": {"refractive_index_at_long_wavelengths": 1.88, "electronic_permittivity": 3.52, "refractive_index_at_589_nm": 1.95, "refractive_index_at_589_nm_by_polarisation": {"at 41° from b": 1.56, "at 25° from a": 2.08, "at 22° from c": 2.16}, "birefringence_at_long_wavelengths": 0.516, "birefringence_at_589_nm": 0.602, "abbe_number": 15, "onset_of_direct_absorption_at_1_per_μm_eV": 3.94, "onset_above_band_gap_eV": 0.02, "onset_of_direct_absorption_at_10_per_μm_eV": 4.03, "direct_absorption_at_589_nm_per_μm": 0, "efficiency_of_an_ideal_solar_cell_0.5_μm_thick_by_direct_absorption_percent": 0.0}, "ground_state": {"method": "r²SCAN+rVV10", "program": "dft", "energy_above_hull_meV_per_atom": 227, "magnetic_order": "none"}, "notes_on_the_results": {"notes": ["Every transition is moved up by 0.70 eV, which makes the least direct gap 3.94 eV, as in HSE06. That is also its band gap, to within 0.02 eV.", "The transition across r²SCAN+rVV10's least direct gap, at the zone-boundary point k = (−0.5, 0.5, 0.5), is forbidden or nearly so: its Kane energy 2|p|²/m is under 0.01 eV. The first transition at that point whose mean Kane energy is 1 eV or more lies 0.11 eV higher. But absorption is strong just above that gap, so the transition across the least direct gap doesn't describe the edge.", "Some polarisation reaches 1 per μm at 3.94 eV, and at 4.08 eV all of them do, a spread of 0.14 eV. The first polarisation lies at 38° from a and the last at 47° from b, 87° apart.", "Up to 11 eV, the mean ε₂, smoothed by 0.1 eV, has peaks of 5.7 at 4.5 eV, 3.9 at 6.6 eV and 1.3 at 8.0 eV."]}, "run_times": {"this_property": ["HSE06 single point with band energies (64 atoms, 12 k-points, bands at 7 k-points): 72 s on 16 vCPUs (Intel Xeon).", "r²SCAN+rVV10 single point with independent-particle optics (64 atoms, 32 k-points, 245 bands, k·p interpolation between the k-points): 70 s on 16 vCPUs (Intel Xeon).", "r²SCAN+rVV10 single point with independent-particle optics (64 atoms, 32 k-points, 1 k-point for the optics, 88 empty bands): 39 s on 16 vCPUs (Intel Xeon).", "Together these used 48 vCPU-minutes."]}}